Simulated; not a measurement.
{"formula": "NaLi2HgF8", "space_group": "P2/m", "property": "orbital make-up of the electronic states", "method": {"name": "r²SCAN, with Löwdin's projections of the states", "program": "our DFT code", "known_error": "In our tests on 61 crystals, our DFT code and VASP agreed within 0.05 eV on a centre and 1 point on a share nine times in ten, but another choice of orbitals often changes a share by 10 to 60% of itself, and typically moves a centre by 0.1 eV, or by 0.3 for an early metal's d and 0.7 for a metal's p."}, "notes": ["Our DFT code projects the states on free atoms' orbitals, made orthogonal by Löwdin's method, and our own script averages over energy, so counts and shares are approximate.", "A shell's centre is the mean energy of the middle 80% of its filled states, over all its element's atoms, and its marks are the means around their 10% and 90% points. Its count includes its share of the bonds, so a formally empty shell has one too.", "What a shell has below the lowest energy that is counted, as in the 2s bands of N, O and F, is left out, so its count can be short.", "Energies are from the valence-band top, and states are counted down to −12 eV, or −17 for Hg 5d. A shell may have gaps between its marks, so its centre is a mean and needn't be a level. Weight in a distant band can pull a mark far out, and the centre too.", "The shares of the highest filled and the lowest empty state are means over any states that are degenerate with them. Those within 0.3 eV can differ, since a flatter band nearby can outweigh that state.", "The rest of the states lies in shells that aren't named, such as most elements' outer s, or in no orbital, as between the atoms. Most metals' empty p shells aren't projected on, so their neighbours' counts and shares take in part of that weight.", "These states are calculated without spin–orbit coupling, which would split Hg 5d.", "The remaining notes are on the crystal's structure and ground state.", "The gap of a halide in r²SCAN is typically 25 to 35% too narrow, by our tests.", "r²SCAN can choose the wrong magnetic order, or give one to a crystal that really has none."], "caution": "The crystal's structure or ground state is in some doubt; see the notes after the results.", "values": {"filled_shells": {"Hg 5d": {"electrons_per_atom": 9.3, "centre_eV": -5.46, "lower_mark_eV": -6.7, "upper_mark_eV": -1.6}, "F 2p": {"electrons_per_atom": 5.6, "centre_eV": -1.8, "lower_mark_eV": -4.2, "upper_mark_eV": -0.7}}, "shares_within_0.3_eV_of_the_valence_band_top_percent": {"F 2p": 71, "Hg 5d": 28, "the rest": 1}, "shares_within_0.3_eV_of_the_conduction_band_bottom_percent": {"F 2p": 70, "Hg 5d": 29, "the rest": 2}, "shares_of_the_highest_filled_state_percent": {"F 2p": 72, "Hg 5d": 27, "the rest": 1}, "shares_of_the_lowest_empty_state_percent": {"F 2p": 68, "Hg 5d": 29, "the rest": 3}}, "structure": {"cell": {"a": 4.657, "b": 6.762, "c": 4.745, "beta": 90.1}, "sites": [["Na", "1a", 0, 0, 0], ["Li", "2l", 0.5, 0.2636, 0.5], ["Hg", "1b", 0, 0.5, 0], ["F", "2m", 0.3374, 0, 0.6275], ["F", "2n", 0.2973, 0.5, 0.6743], ["F", "4o", 0.2176, 0.2664, 0.1889]], "relaxed_in": "r²SCAN", "starting_structure": "a calculated one from the Alexandria database"}, "ground_state": {"method": "r²SCAN", "program": "our DFT code", "energy_above_hull_meV_per_atom": 63, "magnetic_order": "antiferromagnetic", "kind_of_order_is_decided_in_this_method": false}, "notes_on_the_results": {"notes": ["The remaining notes are on the crystal's structure and ground state.", "The magnetic order is undecided, since the orders that were compared may have ended in different structures or states."]}, "run_times": {"this_property": ["Our DFT code, r²SCAN single point with density of states (48 atoms, 48 k-points, 360-point k-mesh for the density of states, spin-polarised): 4.5 min on 16 vCPUs (Intel Xeon)."]}}